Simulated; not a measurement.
{"formula": "Ti10CoAs5", "space_group": "I422", "property": "Bader charges", "method": {"name": "r²SCAN, with Bader's analysis of the density", "program": "our DFT code", "known_error": "In our tests on over 100 crystals, our DFT code's and VASP's mean charges of an element differed by 0.01 e in the median, and by about 0.3 e at most, in perchlorates, where our DFT code's match a calculation with all the electrons."}, "notes": ["Sites are numbered by element in the order of the structure's list, and are given only where an element's atoms differ by 0.05 e or more.", "A Bader charge is not an oxidation state: in a salt it's usually smaller, and in an alloy it also counts how the atoms share the space.", "Our own script averages the atoms' charges, and gives any maximum of the density on a bond between two like atoms of a non-metal or metalloid to those atoms.", "Electrons between the atoms, as in an electride, count as an atom's unless the density has a maximum there.", "The remaining notes are on the crystal's structure and ground state.", "r²SCAN puts the magnetic metals Cr, Fe and Co too low in energy beside many of their compounds, so one that has been made can seem unstable, most of all where that element is among its competing phases.", "r²SCAN can give a metal moments that are too large, or that the real one lacks, and can choose the wrong order."], "caution": "The crystal's structure or ground state is in some doubt; see the notes after the results.", "values": {"mean_charges_e": {"Ti": 1.05, "Co": -1.55, "As": -1.79}, "charges_of_unlike_sites_e": {"Ti1": 0.88, "Ti2": 1.09, "As1": -1.72, "As2": -1.8}, "mean_basin_volumes_Å3": {"Ti": 11.6, "Co": 17.5, "As": 22.5}}, "structure": {"cell": {"a": 9.885, "c": 5.032}, "sites": [["Ti", "4c", 0, 0.5, 0], ["Ti", "16k", 0.0777, 0.2165, 0.7534], ["Co", "2a", 0, 0, 0], ["As", "2b", 0, 0, 0.5], ["As", "8j", 0.3387, 0.8387, 0.25]], "relaxed_in": "r²SCAN", "starting_structure": "a calculated one, made by putting other elements into a structure from the Materials Project or the Crystallography Open Database and relaxing it with the learned potential PET-OMat"}, "ground_state": {"method": "r²SCAN", "program": "our DFT code", "energy_above_hull_meV_per_atom": 29, "magnetic_order": "antiferromagnetic"}, "notes_on_the_results": {"notes": ["The remaining notes are on the crystal's structure and ground state.", "A non-collinear magnetic order, of which none was calculated, is likely to be lower."]}, "run_times": {"this_property": ["Our DFT code, r²SCAN single point with Bader charges (32 atoms, 180 k-points, spin-polarised): 11 min on 16 vCPUs (AMD EPYC)."]}}